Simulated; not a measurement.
{"title": "On LaF₃(0001), one La atom takes 2 acac in exchange for the surface's halide", "sort": "ligand exchange", "process": "A model of a step in thermal atomic layer etching. Materials and reagents are varied systematically, so this pair needn't be a known or workable etch.", "surface": "LaF₃(0001). The reacting atom is one of the top La atoms, chosen for its low coordination. It starts with 9 F as neighbours, of which no F is terminal.", "notation": "Each energy is that of its equation's right side less the left, so it's negative where energy is released. What isn't in square brackets is a gas. acac is acetylacetonate.", "series": [{"series": "On fluorides and fluorinated surfaces, a metal atom takes 2 acac in exchange for the surface's halide", "what_changes": "the surface", "here": "LaF₃(0001)"}, {"series": "On LaF₃(0001), one La atom takes 2 of an anionic ligand in exchange for the surface's halide", "what_changes": "the ligand", "here": "acac"}, {"series": "On LaF₃(0001), one La atom takes one acac after another", "what_changes": "their number", "here": 2}], "method": {"slab": "The slab was cut from the crystal, at r²SCAN+rVV10's lattice, as a stoichiometric and nonpolar one whose ending the learned potential PET-MAD chose. Both its sides were relaxed in r²SCAN+rVV10 before its lowest atoms were held. For this record DFT relaxed all but the 24 held atoms of the slab's 108 (La₂₇F₈₁), in a periodic cell of 12.39 by 12.39 Å at 60° (1.33 nm²) that is 30 Å high.", "dft": "Plane-wave PAW DFT in our DFT code, with a cutoff of 570 eV (around which the plane waves fade out), the Γ point alone, Gaussian smearing of 0.02 eV and a dipole correction. Each gas is one molecule in a box, at the same cutoff. Structures were converged on r²SCAN+rVV10's own forces, to 0.03 eV/Å unless a doubt says otherwise, by our optimiser, in which a learned potential only chooses the next point. Each energy is then a single point with a search for lower electronic states, magnetic ones included. The values in HSE06-D3(BJ), rev-vdW-DF2, RPBE and ωB97M-V are such single points on r²SCAN+rVV10's structures, and not those methods' own minima or saddles. RPBE has no dispersion term, so can put a state that dispersion binds, as it does a large adsorbed molecule, far too high.", "search": "Each changed surface was searched with the potential PET-MAD-S 1.6, learned from r²SCAN without spin, with D3(BJ) added, in 144 to 480 relaxations from random starts, short hot dynamics, ligands placed anew and hops of anions. Only forms in which every ligand is whole and bonded to the reacting atom, and no other metal atom has moved by over 1.6 Å, were counted. Those counts include a deeper search, from new starts and with more moves of anions, for the surface with 2 acac on its La atom and 2 F fewer and the surface without its La atom and 3 F. The vacancy was also searched without the limit on moves, which gained 0.1 eV at most. More starts were then made from these states' forms and their relatives' (with other ligands, or more or fewer, on this slab or a like one), and most were first relaxed and ranked with a second learned potential. Such a start led DFT to the given form of [the surface with 2 acac on its La atom and 2 F fewer]. This record's counts and times leave out that ranking, and the starts that weren't kept. Molecules' shapes and spins were searched with the learned potential OrbMol-v2. DFT relaxed the lowest one or few of each, and its own lowest is given. A lower form may exist.", "crystal": "The bulk crystal is LaF₃ in the space group P-3c1, relaxed in r²SCAN+rVV10, with a 4×4×3 mesh of k-points."}, "known_errors": ["This sort missed our check against the temperatures at which chlorosilanes and TiCl₄ begin to etch fluoride powders, which tests only an order. Over 17 cases, the energy of an atom's whole removal from one flat face in r²SCAN+rVV10 put 28 of 38 like pairs (74%) in the measured order, where the mark was 75% and chance gives 50%. Those cases rest on seven slabs, and no other ligand or sort of surface was tested.", "A search with twice the effort and another seed led DFT to a form of one of the changed surfaces over 0.1 eV lower in 11 of 46 repeated cases (by up to 1.33 eV). Those repeats were made without any deeper search. On halides, slabs with 1.5 to 2.1 times the atoms changed 12 cases' energies by 0.076 eV on average (2.1% of their mean size), and by at most 0.22. VASP, on the same structures and where it found the same total moments, changed 26 cases' energies by 0.035 eV on average (1.3% of their mean size), and by at most 0.18. A finer k-mesh changed 24 cases' energies by 0.007 eV on average (0.2% of their mean size), and by at most 0.08.", "With two or more ligands on the atom, one search alone can miss a far lower form. ", "Molecules and crystals passed our check of the changes between like cases, against measured or tabulated enthalpies, which include the vibrations that these energies lack. r²SCAN+rVV10's mean errors, with their shares of the enthalpies' mean size, were 0.17 eV (5%) for 19 sublimations of halides, 0.10 eV (9%) for 13 gaseous dimers and adducts, 0.31 eV (33%) for 9 gas reactions that each exchange two to four F for Cl (half of it from InF₃ alone) and 0.33 eV (35%) for 4 reactions that form gaseous acetylacetonates. In the first two groups its values mostly lie above the enthalpies. On r²SCAN+rVV10's structures the four shares were 4, 8, 50 and 52% in HSE06-D3(BJ); 11, 10, 39 and 46% in rev-vdW-DF2; 43, 42, 41 and 53% in RPBE; 4, 5, 35 and 24% in ωB97M-V.", "Energies are electronic ones, extrapolated to no smearing, with no zero-point, thermal or entropy terms and no spin–orbit coupling. They hold for this slab and coverage, and the slab's size wasn't varied for this case.", "These are differences between minima. No barrier was calculated, nor any decomposition of the ligands, and each gas is the one written molecule, though some would condense or form larger ones."], "values": [{"quantity": "energy to take up the last ligand from its acid", "definition": "[the surface with 1 acac on its La atom and 1 F fewer] + Hacac → [the surface with 2 acac on its La atom and 2 F fewer] + HF", "eV": {"r²SCAN+rVV10": 0.06, "HSE06-D3(BJ)": -0.11, "rev-vdW-DF2": 0.16, "ωB97M-V": -0.1}}, {"quantity": "energy for the atom to leave with its ligands", "definition": "[the surface with 2 acac on its La atom and 2 F fewer] → [the surface without its La atom and 3 F] + LaF(acac)₂", "eV": {"r²SCAN+rVV10": 5.66, "HSE06-D3(BJ)": 5.4, "rev-vdW-DF2": 4.61, "ωB97M-V": 5.89}}, {"quantity": "energy for the atom to leave as its plain halide", "definition": "[the starting surface] → [the surface without its La atom and 3 F] + LaF₃", "eV": {"r²SCAN+rVV10": 6.3, "HSE06-D3(BJ)": 5.88, "rev-vdW-DF2": 5.32, "RPBE": 3.04, "ωB97M-V": 6.5}, "agreement": "The 4 methods with dispersion agree on the sign, and span 1.18 eV, or 19% of r²SCAN+rVV10's value. RPBE, without dispersion, has the same sign as r²SCAN+rVV10."}, {"quantity": "energy of the whole removal from this site", "definition": "[the starting surface] + 2 Hacac → [the surface without its La atom and 3 F] + LaF(acac)₂ + 2 HF", "eV": {"r²SCAN+rVV10": 5.69, "HSE06-D3(BJ)": 5.13, "rev-vdW-DF2": 4.84, "RPBE": 2.82, "ωB97M-V": 5.66}, "agreement": "The 4 methods with dispersion agree on the sign, and span 0.85 eV, or 15% of r²SCAN+rVV10's value. RPBE, without dispersion, has the same sign as r²SCAN+rVV10."}, {"quantity": "energy of the whole removal from the bulk crystal", "definition": "[one La atom's share of the bulk crystal] + 2 Hacac → LaF(acac)₂ + 2 HF", "eV": {"r²SCAN+rVV10": 3.96, "HSE06-D3(BJ)": 3.66, "rev-vdW-DF2": 3.45, "RPBE": 2.15, "ωB97M-V": 3.89}, "agreement": "The 4 methods with dispersion agree on the sign, and span 0.51 eV, or 13% of r²SCAN+rVV10's value. RPBE, without dispersion, has the same sign as r²SCAN+rVV10."}, {"quantity": "energy to take up the last ligand from another reagent", "definition": "[the surface with 1 acac on its La atom and 1 F fewer] + Sn(acac)₂ → [the surface with 2 acac on its La atom and 2 F fewer] + SnF(acac)", "eV": {"r²SCAN+rVV10": -0.17, "HSE06-D3(BJ)": -0.34, "rev-vdW-DF2": -0.1, "ωB97M-V": -0.25}}, {"quantity": "energy of the whole removal from this site by that reagent", "definition": "[the starting surface] + 2 Sn(acac)₂ → [the surface without its La atom and 3 F] + LaF(acac)₂ + 2 SnF(acac)", "eV": {"r²SCAN+rVV10": 5.23, "HSE06-D3(BJ)": 4.67, "rev-vdW-DF2": 4.32, "RPBE": 1.68, "ωB97M-V": 5.36}, "agreement": "The 4 methods with dispersion agree on the sign, and span 1.04 eV, or 20% of r²SCAN+rVV10's value. RPBE, without dispersion, has the same sign as r²SCAN+rVV10."}], "notes": ["In the search for the surface with 2 acac on its La atom and 2 F fewer, the learned potential met a form 0.16 eV below the given one, in which a ligand was no longer bonded to the reacting atom, and which DFT didn't calculate. That form was passed over, so the state may be metastable."], "states": {"about": "All of these are r²SCAN+rVV10's, unless a key names another method. An atom's number is its place in the cell, and a bonded neighbour is any atom within about 1.3 times the sum of the covalent radii. A slab's gap and edges are those of the whole thin slab at its k-points, surface states and underside included, so they aren't the material's own. Where a molecule has no bound empty level, its LUMO is a state of its box. The dipole is the whole cell's, and is positive where its positive end is on top. Numbers differ from state to state. Positions are those of the reacting atom, its ligands and their bonded neighbours, or of the atoms around a vacancy, with the vacuum along +z.", "each": [{"state": "the starting surface", "formula": "La₂₇F₈₁", "bonded_neighbours_Å": {"La27": "9 F at 2.37 to 2.97"}, "bonds_that_tie_it_to_the_surface_Å": {"La27": [2.37, 2.41, 2.42, 2.43, 2.48, 2.49, 2.51, 2.59, 2.97]}, "bader_charges_e": {"La27": 2.39}, "gap_eV": {"r²SCAN+rVV10": 6.93, "HSE06-D3(BJ)": 9.03}, "band_edges_from_the_vacuum_eV": {"r²SCAN+rVV10": {"highest_filled": -8.97, "lowest_empty": -2.04}, "HSE06-D3(BJ)": {"highest_filled": -10.04, "lowest_empty": -1.01}}, "dipole_e_Å": 0.01, "positions_Å": "La27 4.07 2.27 14.47; F65 6.55 1.16 13.26; F75 4.26 2.13 12.07; F83 3.93 4.47 13.26; F84 1.91 1.52 13.26; F85 4.13 0.00 13.67; F86 2.06 3.58 15.10; F87 6.19 3.58 14.66; F98 5.65 0.96 15.67; F99 2.54 0.83 15.67"}, {"state": "the surface with 1 acac on its La atom and 1 F fewer", "formula": "La₂₇C₅H₇O₂F₈₀", "other_starts_relaxed_by_dft_lie_higher_by_eV": [0.0, 0.15, 0.21], "bonded_neighbours_Å": {"La27": "8 F at 2.39 to 2.81, O108 2.53"}, "bonds_that_tie_it_to_the_surface_Å": {"La27": [2.39, 2.39, 2.45, 2.45, 2.48, 2.52, 2.57, 2.81]}, "ligands'_bonds_to_metal_atoms_Å": ["acac: O108–La7 2.61, O108–La27 2.53, O114–La7 2.39"], "rise_from_its_starting_place_Å": -0.05, "bader_charges_e": {"La27": 2.37, "O108": -1.28, "O114": -1.24, "sum over the ligands": -0.72}, "gap_eV": {"r²SCAN+rVV10": 3.76, "HSE06-D3(BJ)": 4.62}, "dipole_e_Å": 0.46}, {"state": "the surface with 2 acac on its La atom and 2 F fewer", "formula": "La₂₇C₁₀H₁₄O₄F₇₉", "other_starts_relaxed_by_dft_lie_higher_by_eV": [0.05, 0.05, 0.05, 0.05], "bonded_neighbours_Å": {"La27": "8 F at 2.39 to 3.04, O121 2.40, O107 2.66"}, "bonds_that_tie_it_to_the_surface_Å": {"La27": [2.39, 2.42, 2.44, 2.46, 2.49, 2.61, 2.79, 3.04]}, "ligands'_bonds_to_metal_atoms_Å": ["acac: O107–La7 2.72, O107–La27 2.66, O113–La7 2.35", "acac: O121–La27 2.40, O127–La14 2.38"], "rise_from_its_starting_place_Å": 0.05, "bader_charges_e": {"La27": 2.38, "O107": -1.27, "O113": -1.24, "O121": -1.26, "O127": -1.26, "sum over the ligands": -1.45}, "gap_eV": {"r²SCAN+rVV10": 3.7, "HSE06-D3(BJ)": 4.56}, "band_edges_from_the_vacuum_eV": {"r²SCAN+rVV10": {"highest_filled": -5.79, "lowest_empty": -2.09}, "HSE06-D3(BJ)": {"highest_filled": -6.24, "lowest_empty": -1.68}}, "dipole_e_Å": 0.55, "positions_Å": "La7 6.18 -1.15 14.66; La14 2.15 -1.32 14.53; La15 -0.06 2.50 14.49; La27 4.20 2.42 14.52; F65 6.45 1.22 13.40; F75 4.19 1.96 12.12; F83 4.08 4.48 13.19; F84 1.99 1.40 13.59; F85 4.13 0.04 14.31; F86 2.08 3.67 14.88; F87 6.29 3.64 14.64; F97 4.22 5.25 15.61; O107 6.03 1.19 16.03; C108 6.43 1.47 17.22; C109 6.32 2.91 17.65; C110 7.01 0.57 18.10; C111 7.09 -0.83 17.93; C112 7.78 -1.66 18.97; O113 6.60 -1.45 16.95; H114 6.46 3.02 18.73; H115 5.35 3.31 17.38; H116 7.08 3.52 17.15; H117 7.38 0.97 19.03; H118 8.58 -2.22 18.48; H119 7.07 -2.40 19.36; H120 8.18 -1.08 19.79; O121 3.26 2.07 16.70; C122 2.21 2.51 17.26; C123 2.24 3.88 17.88; C124 1.01 1.77 17.39; C125 0.90 0.37 17.21; C126 -0.34 -0.29 17.77; O127 1.78 -0.35 16.66; H128 2.46 3.78 18.95; H129 3.03 4.48 17.42; H130 1.27 4.37 17.78; H131 0.20 2.26 17.90; H132 -1.22 0.31 17.52; H133 -0.42 -1.30 17.39; H134 -0.27 -0.32 18.86"}, {"state": "Hacac", "formula": "C₅H₈O₂", "bonded_neighbours_Å": {"H1": "O8 1.03"}, "bader_charges_e": {"H1": 0.65, "O8": -1.2}}, {"state": "HF", "formula": "HF", "bonded_neighbours_Å": {"H1": "F2 0.92"}, "bader_charges_e": {"H1": 0.72, "F2": -0.72}}, {"state": "the surface without its La atom and 3 F", "formula": "La₂₆F₇₈", "other_starts_relaxed_by_dft_lie_higher_by_eV": [0.05, 0.15], "bonded_neighbours_Å": {"F82": "La15 2.37, La26 2.47, La14 2.67", "F73": "La25 2.37, La26 2.58, La24 2.66", "F81": "La5 2.45, La24 2.46, La22 2.61", "F94": "La7 2.43, La19 2.55, La25 2.61", "F84": "La19 2.33, La22 2.37", "F83": "La7 2.31, La14 2.42", "F95": "La14 2.32, La15 2.37", "La15": "8 F at 2.37 to 2.96"}, "gap_eV": {"r²SCAN+rVV10": 6.39, "HSE06-D3(BJ)": 8.53}, "dipole_e_Å": 0.2, "positions_Å": "La15 0.14 2.26 14.46; F73 4.30 2.24 11.92; F81 4.04 4.77 13.41; F82 2.01 1.29 13.35; F83 4.10 -0.75 15.29; F84 -5.83 3.83 15.07; F94 6.53 1.07 13.49; F95 1.17 0.60 15.81"}, {"state": "LaF(acac)₂", "formula": "LaC₁₀H₁₄O₄F", "bonded_neighbours_Å": {"La1": "F2 2.12, O9 2.39, O3 2.39, O23 2.39, O17 2.39"}, "bader_charges_e": {"La1": 2.28, "F2": -0.76, "O3": -1.27, "O9": -1.27, "O17": -1.27, "O23": -1.27}, "homo_lumo_gap_eV": {"r²SCAN+rVV10": 3.59, "HSE06-D3(BJ)": 4.41}, "positions_Å": "La1 10.55 8.47 10.08; F2 10.17 6.49 9.42; O3 9.72 10.11 8.55; C4 8.79 10.98 8.52; C5 8.71 11.82 7.28; C6 7.85 11.17 9.55; C7 7.80 10.43 10.74; C8 6.73 10.72 11.74; O9 8.62 9.50 11.04; H10 9.66 12.34 7.15; H11 7.90 12.55 7.32; H12 8.58 11.17 6.42; H13 7.10 11.93 9.41; H14 6.08 11.53 11.44; H15 7.19 10.95 12.70; H16 6.13 9.81 11.89; O17 12.81 9.15 9.68; C18 13.84 9.40 10.38; C19 15.06 9.84 9.62; C20 13.91 9.28 11.77; C21 12.86 8.85 12.59; C22 13.07 8.74 14.08; O23 11.70 8.54 12.17; H24 14.82 10.73 9.04; H25 15.33 9.06 8.90; H26 15.91 10.04 10.26; H27 14.85 9.51 12.25; H28 14.08 9.03 14.38; H29 12.88 7.71 14.38; H30 12.34 9.36 14.59"}, {"state": "LaF₃", "formula": "LaF₃", "bonded_neighbours_Å": {"La1": "F2 2.10, F3 2.10, F4 2.10"}, "bader_charges_e": {"La1": 2.24, "F4": -0.75}}, {"state": "Sn(acac)₂", "formula": "SnC₁₀H₁₄O₄", "bonded_neighbours_Å": {"Sn1": "O8 2.15, O22 2.15, O2 2.26, O16 2.26"}, "bader_charges_e": {"Sn1": 1.45, "O22": -1.25}}, {"state": "SnF(acac)", "formula": "SnC₅H₇O₂F", "bonded_neighbours_Å": {"Sn1": "F2 1.96, O9 2.13, O3 2.13"}, "bader_charges_e": {"Sn1": 1.44, "F2": -0.76, "O9": -1.25}}]}, "run_times": ["r²SCAN+rVV10 relaxation in our DFT code, with the learned potential PET-MAD choosing the steps, 16 runs (104 to 134 atoms): 36 to 354 s each on 16 vCPUs (AMD EPYC, Intel Xeon, Intel Xeon Platinum 8488C).", "r²SCAN+rVV10 single point in our DFT code, with a search for lower electronic states, 16 runs (104 to 134 atoms): 54 to 189 s each on 16 vCPUs (AMD EPYC, AMD EPYC 9755, Intel Xeon).", "search for low forms with the learned potential PET-MAD and D3(BJ), 7 runs (104 to 134 atoms): 1,548 to 3,731 s each on 16 vCPUs (AMD EPYC, Intel Xeon).", "search for low forms with the learned potential PET-MAD and D3(BJ) (108 atoms): 1,878 s on 32 vCPUs (AMD EPYC).", "rev-vdW-DF2 single point in our DFT code, with a search for lower electronic states, 5 runs (104 to 134 atoms): 42 to 139 s each on 16 vCPUs (AMD EPYC, AMD EPYC 9755).", "RPBE single point in our DFT code, with a search for lower electronic states, 5 runs (104 to 134 atoms): 34 to 133 s each on 16 vCPUs (AMD EPYC, AMD EPYC 9755).", "HSE06-D3(BJ) single point in our DFT code, with a search for lower electronic states, 3 runs (104 to 134 atoms): 15 to 23 s each on one H100.", "ωB97M-V single point in our DFT code, with a search for lower electronic states, 4 runs (104 to 121 atoms): 33 to 42 s each on one H200.", "HSE06-D3(BJ) single point in our DFT code, with a search for lower electronic states, 2 runs (104 to 121 atoms): 16 to 29 s each on one H200.", "ωB97M-V single point in our DFT code, with a search for lower electronic states (134 atoms): 49 s on one H100.", "search for a molecule's low forms with the learned potential OrbMol-v2, 6 runs (2 to 30 atoms): 16 to 932 s each on 8 vCPUs (AMD EPYC).", "r²SCAN+rVV10 relaxation of a molecule in our DFT code, with the learned potential OrbMol-v2 choosing the steps, 6 runs (2 to 30 atoms): 12 to 823 s each on 16 vCPUs (AMD EPYC).", "r²SCAN+rVV10 single point of a molecule in our DFT code, with a search for lower electronic states, 4 runs (2 to 16 atoms): 30 to 53 s each on 8 vCPUs (AMD EPYC).", "rev-vdW-DF2 single point of a molecule in our DFT code, with a search for lower electronic states, 4 runs (2 to 16 atoms): 18 to 34 s each on 8 vCPUs (AMD EPYC).", "RPBE single point of a molecule in our DFT code, with a search for lower electronic states, 4 runs (2 to 16 atoms): 9 to 20 s each on 8 vCPUs (AMD EPYC).", "HSE06-D3(BJ) single point of a molecule in our DFT code, with a search for lower electronic states, 4 runs (15 to 30 atoms): 13 to 19 s each on one H200.", "ωB97M-V single point of a molecule in our DFT code, with a search for lower electronic states, 4 runs (15 to 30 atoms): 21 to 33 s each on one H200.", "HSE06-D3(BJ) single point of a molecule in our DFT code, with a search for lower electronic states, 2 runs (2 to 4 atoms): 19 to 27 s each on 8 vCPUs (AMD EPYC).", "ωB97M-V single point of a molecule in our DFT code, with a search for lower electronic states, 2 runs (2 to 4 atoms): 66 to 84 s each on 8 vCPUs (AMD EPYC).", "r²SCAN+rVV10 single point of a molecule in our DFT code, with a search for lower electronic states, 2 runs (29 to 30 atoms): 47 to 124 s each on 16 vCPUs (AMD EPYC).", "rev-vdW-DF2 single point of a molecule in our DFT code, with a search for lower electronic states, 2 runs (29 to 30 atoms): 32 to 85 s each on 16 vCPUs (AMD EPYC).", "RPBE single point of a molecule in our DFT code, with a search for lower electronic states, 2 runs (29 to 30 atoms): 17 to 44 s each on 16 vCPUs (AMD EPYC).", "r²SCAN+rVV10 single point of the bulk crystal in our DFT code, with a search for lower electronic states (24 atoms): 11 s on 16 vCPUs (AMD EPYC).", "rev-vdW-DF2 single point of the bulk crystal in our DFT code, with a search for lower electronic states (24 atoms): 9 s on 16 vCPUs (AMD EPYC).", "RPBE single point of the bulk crystal in our DFT code, with a search for lower electronic states (24 atoms): 9 s on 16 vCPUs (AMD EPYC).", "HSE06-D3(BJ) single point of the bulk crystal in our DFT code, with a search for lower electronic states (24 atoms): 364 s on 16 vCPUs (AMD EPYC).", "ωB97M-V single point of the bulk crystal in our DFT code, with a search for lower electronic states (24 atoms): 36 s on one H200."]}